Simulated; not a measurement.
{"formula": "Ba3Nb4O12", "space_group": "Im-3m", "property": "phonon-limited electrical resistivity", "method": {"name": "Harmonic phonons and their coupling to the electrons by linear response in r²SCAN, without spin–orbit coupling, and then the Boltzmann equation, whose result our own script scales to the converged plasma energy", "program": "dft", "known_error": "In our tests it gave 0.35 to 1.6 times the measured resistivities of 37 compounds, and typically 0.85 times."}, "notes": ["The mesh of phonons stands for a supercell 14 Å wide. The electrons' smearing of 0.4 eV, with which the phonons were calculated, can hide a weak charge-density wave. For the sums over the Fermi surface, the phonons and their coupling were interpolated onto a much denser mesh.", "The wire is a square one along an edge of the cubic cell, whose walls scatter every electron diffusely. Wires in other directions may differ: in our two tests on cubic metals, they gave up to 7% more in NiAl, and about twice as much in ReO₃.", "In our tests on 20 superconductors, λ in r²SCAN was typically 1.5 times the value inferred from experiment."], "caution": "Some of these results are doubtful; see the notes after them.", "values": {"resistivity_300K_microohm_cm": 19, "resistivity_rise_300K_percent_per_K": 0.49, "resistivity_77K_microohm_cm": 0.9, "resistivity_of_8nm_wire_along_best_of_three_axes_300K_microohm_cm": 36, "current_weighted_mean_free_path_300K_nm": 12, "drude_lifetime_300K_fs": 20, "electronic_thermal_conductivity_by_wiedemann_franz_300K_W_per_m_K": 39, "plasma_energy_eV": 3.6, "root_mean_square_fermi_speed_1e6_m_per_s": 0.59, "states_of_both_spins_at_fermi_level_per_eV_per_atom": 0.2, "electron_phonon_coupling_lambda": 0.23, "transport_electron_phonon_coupling": 0.28, "phonon_energy_below_which_half_of_the_transport_coupling_lies_meV": 45, "phonon_energy_below_which_half_of_the_resistivity_at_77K_lies_meV": 23}, "structure": {"cell": {"a": 8.104}, "sites": [["Ba", "6b", 0, 0.5, 0.5], ["Nb", "8c", 0.25, 0.25, 0.25], ["O", "24h", 0, 0.2541, 0.2541]], "relaxed_in": "r²SCAN", "starting_structure": "a calculated one from the Alexandria database"}, "ground_state": {"method": "r²SCAN", "program": "dft", "energy_above_hull_meV_per_atom": 11, "magnetic_order": "none"}, "notes_on_the_results": {"notes": ["In μΩ cm, the resistivity is 1207 times the transport coupling, λ_tr, over the square of the plasma energy in eV, times 0.77 for how fully 300 K excites the phonons, and times 0.96 for the rest: the current favours the states that scatter least, and the bands change within kT of the Fermi level. The rise with temperature and the value at 77 K are by Ziman's formula, which at 77 K lay 10 to 80% above the full Boltzmann equation in our tests.", "The mean free path isn't scaled to the converged plasma energy, and its convergence with the mesh for the Fermi surface wasn't checked. With an eighth of the points on the mesh for the Fermi surface, the resistivity comes out 4% lower, and the wire's differs by 2%. The full mesh's density of states is within 3% of the converged one. The phonons' own mesh wasn't refined."]}, "run_times": {"this_property": ["r²SCAN single point, 2 runs (19 atoms): 9 s (32 k-points) and 10 s (7×7×7 k-mesh) on 4 vCPUs (AMD EPYC).", "r²SCAN relaxation (19 atoms, 6×6×6 k-mesh, 2 steps): 6 s on 16 vCPUs (AMD EPYC).", "r²SCAN DFPT electron–phonon coupling with its ground state, Boltzmann resistivity and Eliashberg equations (19 atoms, 4×4×4 k-mesh, 2×2×2 q-mesh, 12×12×12 fine k- and q-mesh): 19 min on 60 vCPUs (Intel Xeon).", "Together these used 19 vCPU-hours."]}}